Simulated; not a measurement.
{"formula": "ZnMo2O4", "space_group": "Fd-3m", "property": "Bader charges", "method": {"name": "r²SCAN+U (U = 2.7 eV on Mo), with Bader's analysis of the density", "program": "our DFT code", "known_error": "In our tests on over 100 crystals, our DFT code's and VASP's mean charges of an element differed by 0.01 e in the median, and by about 0.3 e at most, in perchlorates, where our DFT code's match a calculation with all the electrons."}, "notes": ["A Bader charge is not an oxidation state: in a salt it's usually smaller, and in an alloy it also counts how the atoms share the space.", "Our own script averages the atoms' charges, and gives any maximum of the density on a bond between two like atoms of a non-metal or metalloid to those atoms.", "The remaining notes are on the crystal's structure and ground state.", "The gap in r²SCAN+U may be too narrow, but a U on Mo or W can also open a gap in a crystal that is really a metal.", "r²SCAN+U can choose the wrong magnetic order, or give one to a crystal that really has none."], "caution": "The crystal's structure or ground state is in some doubt; see the notes after the results.", "structure": {"origin_choice": 2, "cell": {"a": 8.763}, "sites": [["Zn", "8a", 0.125, 0.125, 0.125], ["Mo", "16d", 0.5, 0.5, 0.5], ["O", "32e", 0.2558, 0.2558, 0.2558]], "relaxed_in": "r²SCAN+U (U = 2.7 eV on Mo)", "starting_structure": "a calculated one from the Alexandria database"}, "values": {"mean_charges_e": {"Zn": 1.35, "Mo": 1.91, "O": -1.29}, "mean_basin_volumes_Å3": {"Zn": 11.2, "Mo": 12.0, "O": 12.2}}, "ground_state": {"method": "r²SCAN+U", "program": "our DFT code", "energy_above_hull_meV_per_atom": 0, "magnetic_order": "antiferromagnetic"}, "notes_on_the_results": {"notes": ["The remaining notes are on the crystal's structure and ground state.", "In its magnetic order, a distortion strains the crystal by up to 0.9% and shifts atoms by up to 0.04 Å, which is averaged out in the structure that is given.", "A U works against bonds between atoms of Mo or W, and favours moments in their place. In this crystal, atoms of Mo or W have moments, and their polyhedra share edges or faces. Not all such neighbours really bond. But if these do, their moments, their couplings and the gap may be false, and a form with shorter bonds may be more stable. An oxide may also seem much more stable than it is: of 36 with such moments, the U lowered the energy above the hull in 28, and by over 100 meV per atom in 11."]}, "run_times": {"this_property": ["Our DFT code, r²SCAN+U single point with Bader charges (28 atoms, 108 k-points, spin-polarised): 43 s on 16 vCPUs (AMD EPYC)."]}}